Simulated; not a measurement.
{"formula": "Na4NpO4(OH)3·2H2O", "space_group": "P-1", "property": "band gap", "method": {"name": "HSE06, without phonons or spin–orbit coupling, but for the values that name the coupling", "program": "dft", "known_error": "In our three tests on gaps that end in an empty f level, HSE06 without spin–orbit coupling lay 0 to 1.1 eV above the measured optical gap."}, "notes": ["The change that spin–orbit coupling makes to the gap is from HSE06 made self-consistent with it.", "Coordinates of k are in the reciprocal axes of the conventional cell."], "values": {"band_gap_eV": 3.59, "gap_type": "direct", "valence_top_at": "zone-boundary point k = (0, 0, 0.5)", "conduction_bottom_at": "zone-boundary point k = (0, 0, 0.5)", "least_direct_gap_eV": 3.59, "band_gap_with_spin_orbit_eV": 3.29, "gap_type_with_spin_orbit": "indirect, but nearly direct", "least_direct_gap_with_spin_orbit_eV": 3.3}, "structure": {"cell": {"a": 5.928, "b": 8.036, "c": 10.856, "alpha": 104.14, "beta": 101.1, "gamma": 106.84}, "sites": [["Na", "2i", 0.0256, 0.2208, 0.0933], ["Na", "2i", 0.1124, 0.3536, 0.4235], ["Na", "2i", 0.2895, 0.0331, 0.5843], ["Na", "2i", 0.4461, 0.1589, 0.9243], ["Np", "2i", 0.1353, 0.9136, 0.2485], ["O", "2i", 0.0178, 0.1984, 0.5958], ["O", "2i", 0.0779, 0.9469, 0.7473], ["O", "2i", 0.1112, 0.2741, 0.8964], ["O", "2i", 0.25, 0.5791, 0.6367], ["O", "2i", 0.2561, 0.6343, 0.8827], ["O", "2i", 0.2905, 0.0361, 0.0924], ["O", "2i", 0.3181, 0.4511, 0.2787], ["O", "2i", 0.3533, 0.7806, 0.24], ["O", "2i", 0.3794, 0.1035, 0.3929], ["H", "2i", 0.093, 0.331, 0.629], ["H", "2i", 0.2087, 0.5119, 0.8916], ["H", "2i", 0.2528, 0.6142, 0.7858], ["H", "2i", 0.3517, 0.6859, 0.6213], ["H", "2i", 0.3308, 0.5694, 0.266], ["H", "2i", 0.428, 0.1472, 0.1441], ["H", "2i", 0.4904, 0.4546, 0.3095]], "relaxed_in": "r²SCAN", "starting_structure": "a measured one from the Crystallography Open Database"}, "ground_state": {"method": "r²SCAN", "program": "dft", "energy_above_hull_meV_per_atom": 1, "band_gap_eV": 1.72, "band_gap_with_spin_orbit_eV": 1.46, "magnetic_order": "none"}, "notes_on_the_results": {"notes": ["The conduction bands are as low at the zone-boundary point k = (−0.5, 0.5, 0.5), to within 0.01 eV."]}, "run_times": {"this_property": ["HSE06 single point with band energies (42 atoms, 24 k-points, bands at 7 k-points): 3.9 min on 32 vCPUs (AMD EPYC).", "HSE06 single point with band energies (42 atoms, 12 k-points, bands at 4 k-points): 3.1 min on 16 vCPUs (AMD EPYC).", "HSE06+SOC single point with band energies (42 atoms, 12 k-points, bands at 4 k-points): 20 min on 32 vCPUs (AMD EPYC).", "Together these used 13 vCPU-hours."]}}